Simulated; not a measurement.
{"formula": "InGa2As3", "space_group": "Cc", "property": "large polarons", "method": {"name": "r²SCAN+rVV10, by Fröhlich's model and Feynman's solution of it, from the band masses, the Born charges and the vibrations at Γ, with the response to a field in r²SCAN", "program": "dft", "known_error": "In our tests on six simple semiconductors and halides, the electrons' coupling lay within 20% of the value that follows from measurements in five (listed by Devreese, arXiv:cond-mat/0004497) and was half of it in CuCl (whose measured phonon we took from memory), and holes, edges of d or f bands and compounds of Pb, Bi or Po weren't tested."}, "notes": ["Spin–orbit coupling is left out. Where an edge is made of the levels of In or As, other than s levels, it can change that carrier's mass severalfold, and the other values change with the mass.", "Masses are in electron masses, at the polar phonons' energy from each band edge, and α is the Fröhlich coupling. The model leaves out short-range forces, which can trap a carrier whatever its α."], "caution": "Some of these results are doubtful; see the notes after them.", "structure": {"cell": {"a": 7.085, "b": 12.295, "c": 7.073, "beta": 109.27}, "sites": [["In", "4a", 0, 0.086, 0], ["Ga", "4a", 0.0003, 0.417, -0.0001], ["Ga", "4a", 0.4992, 0.246, -0.0006], ["As", "4a", 0.364, 0.4071, 0.1102], ["As", "4a", 0.3675, 0.2399, 0.6302], ["As", "4a", 0.3918, 0.0817, 0.1321]], "relaxed_in": "r²SCAN+rVV10", "starting_structure": "a calculated one from the Alexandria database"}, "values": {"electron_frohlich_coupling": 0.055, "electron_polaron_binding_meV": 1.8, "electron_polaron_mass_m_e": 0.042, "hole_frohlich_coupling": 0.177, "hole_polaron_binding_meV": 5.8, "hole_polaron_mass_m_e": 0.38, "mean_longitudinal_polar_phonon_meV": 32}, "ground_state": {"method": "r²SCAN+rVV10", "program": "dft", "energy_above_hull_meV_per_atom": 11, "magnetic_order": "none"}, "notes_on_the_results": {"notes": ["ε∞ is 12.02 and ε₀ is 14.3, and 1/ε∞ − 1/ε₀, as a mean over directions, is 0.0134. The longitudinal polar modes that screen most lie at about 32 meV.", "Electrons, at Γ: the conductivity mass is 0.041, and α uses ⟨√m⟩² = 0.040. Summed over the polar modes, α is 0.05, and with a mean phonon of 32 meV the length √(ħ/2mω) is 54.5 Å. The polaron is bound by 1.8 meV, and its mass is 0.042.", "Holes, at Γ: the conductivity mass is 0.37, and α uses ⟨√m⟩² = 0.41, over 3 bands. Summed over the polar modes, α is 0.18, and with a mean phonon of 32 meV the length √(ħ/2mω) is 16.9 Å. The polaron is bound by 5.8 meV, and its mass is 0.38. By direction and band, the masses run from about 0.036 to 2.3 or more, so one mass stands for them only roughly.", "Each band within 0.12 eV of an edge is calculated out to 0.4 Å⁻¹ from it, and interpolated smoothly between the calculated directions. The conductivity mass is from the carriers' mean squared speed in those bands, by Boltzmann's weights. Their kT is set to two fifths of the phonons' energy, so that a parabolic band's current would be carried at that energy.", "For the coupling and the range of masses, a band is taken as a parabola in each direction, which understates α and the polaron's mass where it flattens further out. Where it doesn't reach the phonons' energy, the parabola is fitted where it comes nearest to that, and is rough. In the coupling, a split-off band counts by its Boltzmann factor at 300 K, or is left out if it's over 0.04 eV away and flat in some direction. A polaron's mass is the conductivity mass times the factor that Feynman's whole solution gives for the ellipsoid that best fits its band.", "With so narrow a calculated gap, ε∞ and a light band's mass can be far off, and the polarons' values with them.", "The remaining notes are on the crystal's structure and ground state.", "At its size, the gap in r²SCAN+rVV10 is typically 20 to 40% too narrow, by our tests, and can be under half the real one."]}, "run_times": {"this_property": ["r²SCAN+rVV10 finite-difference Γ-point phonons with their ground state (12 atoms, 135 k-points): 7.6 min on 16 vCPUs (AMD EPYC).", "r²SCAN DFPT permittivity and Born charges with their ground state (12 atoms, 135 k-points, further k-points of its own for the field's response): 2.9 min on 16 vCPUs (AMD EPYC).", "r²SCAN+rVV10 single point with band energies (12 atoms, 100 k-points, bands at 105 k-points): 24 s on 16 vCPUs (AMD EPYC).", "r²SCAN+rVV10 single point with band energies (12 atoms, 100 k-points, bands at 169 k-points): 88 s on 4 vCPUs (Intel Xeon).", "Together these used 3.0 vCPU-hours."]}}